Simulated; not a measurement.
{"formula": "CaVP4O12", "space_group": "C2/c", "property": "phonon spectrum", "method": {"name": "harmonic phonons by finite displacements in r²SCAN+U", "program": "The DFT code for the forces and phonopy 4.13 for the interpolation, with our own scripts for the force constants and sums", "known_error": "In our tests of r²SCAN on magnetic insulators, mostly with a U, the highest optical frequency at Γ, without any longitudinal shift, was typically 1% from the measured one and at worst 35% (17 crystals), and the entropy, which lacks the spins' part, up to 22% too low (4)."}, "notes": ["The force constants are from frozen waves at 6 distinct wavevectors, on a superlattice that is at least 15 Å across.", "The LO–TO splitting is from Born charges and ε∞ found by perturbation theory with PBEsol+U, on the crystal as relaxed in PBEsol+U, with a U of 2.4 eV on V, so the longitudinal modes and the highest frequency are less sure than the rest.", "The optical frequencies at Γ are without the shift of the longitudinal modes.", "The sums over the modes are given whether or not the crystal survives to each temperature, and leave out anharmonicity, thermal expansion and the spins' part.", "An instability between the calculated wavevectors could be missed, as could a weak one to a uniform strain.", "The Debye temperature is that of a Debye spectrum with the same mean frequency, and can lie far from the usual one, which rests on the sound waves.", "Wavevectors q are in the reciprocal axes of the conventional cell.", "The remaining notes are on the crystal's structure and ground state.", "In our tests on oxides, the gap in r²SCAN with a U missed measured ones by 0.5 eV on average, and was about as often too wide as too narrow.", "r²SCAN+U can choose the wrong magnetic order, or give one to a crystal that really has none."], "caution": "Some of these results are doubtful; see the notes after them.", "structure": {"cell": {"a": 12.286, "b": 8.726, "c": 10.083, "beta": 118.83}, "sites": [["Ca", "4e", 0, 0.5491, 0.25], ["V", "4c", 0.25, 0.25, 0], ["P", "8f", 0.0045, 0.2214, 0.4721], ["P", "8f", 0.1908, 0.0034, 0.6947], ["O", "8f", 0.0379, 0.3607, 0.4178], ["O", "8f", 0.0534, 0.2394, 0.9265], ["O", "8f", 0.0841, 0.1164, 0.1703], ["O", "8f", 0.1256, 0.1168, 0.5534], ["O", "8f", 0.2119, 0.4198, 0.8276], ["O", "8f", 0.2311, 0.0834, 0.8393]], "relaxed_in": "r²SCAN+U (U = 1 eV on V)", "starting_structure": "a calculated one from the Materials Project"}, "values": {"has_imaginary_modes": false, "highest_frequency_cm-1": 1363, "optical_frequencies_at_gamma_cm-1": [59, 61, 78, 84, 95, 101, 110, 110, 122, 134, 134, 136, 151, 162, 167, 172, 176, 190, 194, 198, 201, 208, 212, 224, 228, 237, 237, 247, 256, 263, 270, 281, 282, 286, 286, 305, 306, 313, 314, 325, 329, 330, 338, 341, 344, 374, 376, 379, 379, 402, 403, 404, 406, 420, 431, 446, 448, 459, 461, 499, 506, 508, 526, 531, 535, 537, 556, 560, 563, 578, 581, 607, 610, 662, 676, 706, 711, 732, 750, 785, 805, 900, 900, 982, 995, 1025, 1031, 1054, 1057, 1063, 1068, 1091, 1100, 1105, 1114, 1135, 1150, 1265, 1277, 1282, 1283, 1284, 1297, 1300, 1337], "highest_longitudinal_frequency_at_gamma_cm-1": 1351, "frequencies_at_zone_boundary_cm-1": {"q = (1, 0, 0)": [40, 53, 70, 81, 82, 84, 87, 97, 97, 103, 111, 122, 129, 131, 146, 148, 150, 170, 174, 176, 182, 188, 191, 206, 214, 217, 223, 234, 238, 242, 246, 248, 263, 264, 276, 285, 290, 292, 299, 302, 305, 306, 328, 332, 334, 338, 351, 364, 365, 369, 381, 386, 395, 396, 414, 417, 426, 430, 450, 450, 451, 452, 499, 503, 518, 525, 529, 536, 549, 549, 560, 567, 576, 584, 605, 611, 671, 678, 713, 714, 728, 758, 783, 799, 900, 901, 983, 1001, 1040, 1052, 1054, 1061, 1066, 1099, 1101, 1101, 1110, 1120, 1128, 1147, 1266, 1273, 1282, 1283, 1285, 1297, 1304, 1363], "q = (1/2, 1/2, 1/2)": [51, 60, 64, 72, 77, 81, 82, 91, 93, 100, 110, 112, 127, 139, 140, 148, 150, 165, 175, 179, 184, 196, 199, 208, 210, 216, 224, 230, 234, 242, 252, 254, 256, 266, 276, 280, 286, 293, 299, 303, 309, 318, 322, 335, 337, 342, 343, 357, 367, 376, 379, 384, 393, 402, 404, 414, 424, 424, 448, 450, 456, 461, 508, 511, 517, 523, 532, 538, 538, 555, 565, 565, 581, 581, 609, 609, 668, 670, 708, 712, 741, 746, 793, 797, 900, 900, 992, 998, 1032, 1045, 1061, 1062, 1066, 1079, 1095, 1099, 1108, 1123, 1137, 1145, 1272, 1276, 1280, 1287, 1289, 1301, 1315, 1353], "q = (1, 0, 1/2)": [54, 54, 61, 61, 81, 81, 99, 99, 114, 114, 119, 119, 140, 140, 147, 147, 152, 152, 166, 166, 182, 182, 196, 196, 218, 218, 227, 227, 237, 237, 244, 244, 272, 272, 277, 277, 292, 292, 305, 305, 308, 308, 328, 328, 337, 337, 348, 348, 371, 371, 383, 383, 396, 396, 414, 414, 427, 427, 450, 450, 454, 454, 511, 511, 525, 525, 529, 529, 540, 540, 563, 563, 582, 582, 607, 607, 671, 671, 714, 714, 741, 741, 794, 794, 900, 900, 995, 995, 1040, 1040, 1064, 1064, 1074, 1074, 1099, 1099, 1114, 1114, 1139, 1139, 1271, 1271, 1281, 1281, 1294, 1294, 1337, 1337], "q = (0, 0, 1/2)": [56, 56, 61, 61, 67, 67, 84, 84, 103, 103, 113, 113, 131, 131, 151, 151, 158, 158, 164, 164, 188, 188, 203, 203, 211, 211, 230, 230, 239, 239, 258, 258, 271, 271, 274, 274, 290, 290, 304, 304, 308, 308, 331, 331, 339, 339, 346, 346, 366, 366, 384, 384, 400, 400, 408, 408, 427, 427, 447, 447, 459, 459, 507, 507, 520, 520, 534, 534, 556, 556, 563, 563, 579, 579, 610, 610, 670, 670, 708, 708, 748, 748, 795, 795, 900, 900, 1000, 1000, 1034, 1034, 1058, 1058, 1065, 1065, 1101, 1101, 1110, 1110, 1144, 1144, 1272, 1272, 1285, 1285, 1296, 1296, 1338, 1338], "q = (1/2, 1/2, 0)": [59, 61, 65, 75, 76, 77, 87, 91, 99, 101, 114, 124, 126, 136, 146, 152, 156, 156, 168, 176, 182, 183, 196, 204, 206, 212, 213, 224, 244, 247, 252, 258, 268, 269, 274, 276, 278, 297, 301, 304, 310, 316, 316, 335, 336, 343, 346, 356, 373, 374, 378, 387, 396, 402, 408, 415, 423, 427, 448, 451, 452, 463, 501, 507, 519, 525, 527, 529, 549, 562, 564, 565, 581, 584, 607, 610, 665, 674, 709, 711, 730, 753, 794, 798, 900, 900, 987, 992, 1033, 1056, 1058, 1063, 1065, 1084, 1095, 1101, 1112, 1130, 1131, 1146, 1268, 1274, 1280, 1282, 1296, 1297, 1319, 1347]}, "dispersion_cm-1": {"(ζ, 0, 0)": {"ζ = 0": [0, 0, 0, 59, 61, 78, 84, 95, 101, 110, 110, 122, 134, 134, 136, 151, 162, "…", 1283, 1284, 1297, 1300, 1337], "ζ = 1/2*": [23, 40, 55, 57, 73, 82, 87, 96, 98, 99, 110, 124, 126, 143, 143, "…", 1285, 1289, 1291, 1301, 1353], "ζ = 1": [40, 53, 71, 81, 82, 84, 87, 97, 97, 103, 111, 122, 129, 131, 146, 148, "…", 1283, 1285, 1297, 1304, 1363]}, "(0, ζ, 0)": {"ζ = 0": [0, 0, 0, 59, 61, 78, 84, 95, 101, 110, 110, 122, 134, 134, 136, 151, 163, "…", 1284, 1285, 1297, 1337, 1345], "ζ = 1/2*": [56, 64, 67, 69, 77, 78, 87, 97, 100, 110, 115, 119, 133, 135, 146, "…", 1281, 1291, 1299, 1321, 1353], "ζ = 1": [40, 53, 71, 81, 82, 84, 87, 97, 97, 103, 111, 122, 129, 131, 146, 148, "…", 1283, 1285, 1297, 1304, 1363]}, "(0, 0, ζ)": {"ζ = 0": [0, 0, 0, 59, 61, 78, 86, 95, 101, 110, 110, 122, 134, 135, 136, 151, 162, "…", 1283, 1297, 1300, 1335, 1337], "ζ = 1/4*": [29, 42, 43, 61, 63, 81, 87, 90, 93, 98, 113, 127, 130, 133, 145, "…", 1284, 1296, 1298, 1336, 1337], "ζ = 1/2": [56, 56, 61, 61, 67, 67, 84, 84, 103, 103, 113, 113, 131, 131, 151, 151, 158, 158, 164, 164, 188, 188, 203, 203, 211, 211, 230, 230, 239, 239, "…", 1144, 1144, 1272, 1272, 1285, 1285, 1296, 1296, 1338, 1338]}}, "density_of_states": {"bin_width_cm-1": 100, "percent_of_modes": [8, 13, 14, 13, 8, 11, 4, 5, 0, 3, 7, 4, 5, 2]}, "mean_frequency_cm-1": 522, "mean_frequency_by_element_cm-1": {"Ca": 228, "V": 256, "P": 642, "O": 528}, "debye_temperature_of_the_mean_frequency_K": 1001, "widest_gap_cm-1": 114, "branch_groups": [{"branches": 52, "range_cm-1": [0, 387], "kinetic_energy_percent": {"O": 65, "P": 14, "Ca": 11, "V": 11}}, {"branches": 6, "range_cm-1": [393, 431], "kinetic_energy_percent": {"O": 81, "P": 13}}, {"branches": 4, "range_cm-1": [446, 463], "kinetic_energy_percent": {"O": 57, "P": 40}}, {"branches": 10, "range_cm-1": [499, 567], "kinetic_energy_percent": {"O": 75, "P": 23}}, {"branches": 2, "range_cm-1": [575, 586], "kinetic_energy_percent": {"O": 70, "P": 28}}, {"branches": 2, "range_cm-1": [605, 611], "kinetic_energy_percent": {"O": 82, "P": 17}}, {"branches": 2, "range_cm-1": [662, 678], "kinetic_energy_percent": {"O": 54, "P": 46}}, {"branches": 2, "range_cm-1": [706, 717], "kinetic_energy_percent": {"P": 62, "O": 38}}, {"branches": 2, "range_cm-1": [728, 758], "kinetic_energy_percent": {"O": 52, "P": 47}}, {"branches": 2, "range_cm-1": [783, 805], "kinetic_energy_percent": {"P": 72, "O": 28}}, {"branches": 2, "range_cm-1": [899, 901], "kinetic_energy_percent": {"O": 87, "P": 13}}, {"branches": 2, "range_cm-1": [982, 1006], "kinetic_energy_percent": {"O": 77, "P": 23}}, {"branches": 12, "range_cm-1": [1025, 1151], "kinetic_energy_percent": {"O": 77, "P": 23}}, {"branches": 8, "range_cm-1": [1265, 1363], "kinetic_energy_percent": {"O": 59, "P": 41}}], "zero_point_energy_meV_per_atom": 97.0, "vibrational_free_energy_meV_per_atom": {"50 K": 97, "100 K": 95, "200 K": 88, "298 K": 74, "600 K": 2, "1000 K": -144}, "vibrational_entropy_J_per_K_mol_atoms": {"50 K": 1.3, "100 K": 4.2, "200 K": 10.5, "298 K": 16.0, "600 K": 29.1, "1000 K": 40.5}, "isochoric_heat_capacity_J_per_K_mol_atoms": {"50 K": 2.5, "100 K": 6.3, "200 K": 12.1, "298 K": 15.8, "600 K": 21.1, "1000 K": 23.3}, "isochoric_specific_heat_at_298_K_J_per_g_K": 0.698, "mean_on_site_force_constant_N_per_m": {"Ca": 145, "V": 231, "P": 1040, "O": 394}, "rms_displacement_along_one_axis_at_298_K_Å": null, "rms_displacement_along_one_axis_at_0_K_Å": null, "rms_displacement_by_axis_at_298_K_Å": null}, "ground_state": {"method": "r²SCAN+U", "program": "dft", "energy_above_hull_meV_per_atom": 10, "magnetic_order": "ferromagnetic", "kind_of_order_is_decided_in_this_method": false}, "notes_on_the_results": {"notes": ["No mode is imaginary at the wavevectors that were calculated. Between them the interpolation dips to 6i cm⁻¹ in a few modes, which is probably its own error.", "The zone's boundary is listed only where a wave doubles the cell. The softest mode there has 83% of its kinetic energy on O. O moves furthest.", "The displacements are unsettled and may be far off, and the sums at 50 to 200 K are less sure than the rest, since they rest on the longest waves, which the interpolation makes too soft.", "The forces are those of its calculated ferromagnetic order at 0 K.", "The dispersion's lines are in the reciprocal axes of the conventional cell, and run from Γ up to the wave that doubles the primitive cell. A point with * is interpolated, which is least sure for the lowest branches, and can make a real mode imaginary. At ζ = 0 the longitudinal modes have their shift for that direction. Here the interpolation may well make the lowest modes too soft. Only the lowest and the highest modes are listed, and … stands for the rest.", "The remaining notes are on the crystal's structure and ground state.", "The magnetic order is undecided, since the lowest states are too close to rank with confidence.", "The gap depends on the order: in r²SCAN+U and on the same k-points, another state, with opposed spins and no net moment, has a gap that is 0.15 eV wider."]}, "run_times": {"this_property": ["r²SCAN+U single point, 254 runs (spin-polarised): from 40 s (36 atoms, 4×4×4 k-mesh) to 7.0 min (72 atoms, 32 k-points) on 16 vCPUs, summing to 11 h.", "PBEsol+U single point (36 atoms, 18 k-points, spin-polarised): 30 s on 4 vCPUs (Intel Xeon Platinum 8488C).", "PBEsol+U single point (36 atoms, 84 k-points, spin-polarised): 22 s on 16 vCPUs (AMD EPYC).", "PBEsol+U relaxation (36 atoms, 18 k-points, spin-polarised, 7 steps): 49 s on 4 vCPUs (Intel Xeon 6975P-C).", "PBEsol+U single point with band energies, 2 runs (36 atoms, 84 k-points, spin-polarised): 98 s (bands at 20 k-points) and 2.3 min (bands at 67 k-points) on 4 vCPUs (Intel Xeon 6975P-C).", "PBEsol+U DFPT permittivity and Born charges with their ground state (36 atoms, 36 k-points, further k-points of its own for the field's response, spin-polarised): 1.8 min on 16 vCPUs (AMD EPYC).", "phonopy, phonon spectrum and thermal properties from given force constants (36 atoms): 18 s on 4 vCPUs (AMD EPYC).", "phonopy, phonon density of states from given force constants (36 atoms): 7 s on 4 vCPUs (AMD EPYC).", "phonopy, phonon dispersion from given force constants (36 atoms): 2 s on 4 vCPUs (AMD EPYC).", "Together these used 180 vCPU-hours."]}}